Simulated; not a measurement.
{"formula": "PdGeSe3", "space_group": "C2/m", "property": "lattice thermal conductivity", "of": {"temperature_K": 600}, "method": {"name": "the phonons' Boltzmann equation with three-phonon, four-phonon and isotope scattering, and wave-like tunnelling between branches, on forces from r²SCAN+rVV10", "program": "The DFT code, phono3py 4.13 and FourPhonon 1.3, with our own scripts for the force constants", "known_error": "In our test of r²SCAN+rVV10 near 300 K on 14 crystals of layers or chains, and none of molecules, it was typically a factor of 1.4 from the measured value, and mostly too high."}, "notes": ["The crystal is taken as perfectly ordered, and any mixing of its elements on one kind of site, as in a solid solution, would usually lower the conductivity, and greatly if their masses differ widely.", "The conductivity is a mean over directions, for the perfect lattice as it is at 0 K, whether or not that survives to this temperature.", "The force constants were fitted to the forces in 142 randomly displaced supercells, with Born charges found by perturbation theory with r²SCAN.", "Across weak bonds the value is the least sure: in three layered crystals, other random supercells moved it by 11 to 24%, and the ratio of the best direction to the worst by up to 37%.", "The strongest bonds set the cubic forces' share, which says little of a loosely held atom.", "The carriers' medians are weighted by the heat that each mode carries, and that of the free path needn't be the product of the other two. These medians follow whichever modes still carry the heat, so more scattering can raise them.", "The carriers' speed along a direction is only its part that way, and the figures that name no direction are of the mean.", "Branches are counted from the lowest at each wavevector.", "The phonons' mesh has 1,190 wavevectors, and a listed mode's share of the heat is that of all its equivalent wavevectors together. The modes nearest Γ also stand for the longer waves that the mesh misses, so their shares, and those of the lowest frequencies, depend on the mesh. The four-phonon rates are sampled at random, so the lifetime and share of a mode that is scattered mostly that way can be far off.", "Tunnelling between branches is in the conductivity, and is left out of the shares of the heat and of the medians.", "An element's sites are numbered in the order in which the structure lists them.", "Wavevectors q are in the reciprocal axes of the conventional cell."], "caution": "The crystal's structure or ground state is in some doubt; see the notes after the results.", "structure": {"cell": {"a": 14.754, "b": 3.635, "c": 9.47, "beta": 105.66}, "sites": [["Pd", "4i", 0.1146, 0, 0.4709], ["Ge", "4i", 0.4139, 0, 0.1922], ["Se", "4i", 0.1306, 0, 0.9727], ["Se", "4i", 0.3179, 0, 0.3577], ["Se", "4i", 0.42, 0, 0.7094]], "relaxed_in": "r²SCAN+rVV10", "starting_structure": "a calculated one from the Open Quantum Materials Database"}, "values": {"conductivity_W_per_m_K": 3.3, "conductivity_by_axis_W_per_m_K": {"a": 0.54, "b": 8.7, "c": 0.54}, "principal_conductivities_W_per_m_K": [0.53, 0.56, 8.7], "isotopically_pure_conductivity_W_per_m_K": 3.3, "conductivity_in_100_nm_grains_W_per_m_K": 2.6, "conductivity_by_axis_within_one_100_nm_grain_W_per_m_K": {"a": 0.41, "b": 7.0, "c": 0.43}, "frequency_below_which_heat_is_carried_in_100_nm_grains_cm-1": {"50%": 58, "90%": 115}, "percent_of_heat_by_the_lowest_three_branches_in_100_nm_grains": 41, "lattice_thermal_diffusivity_mm2_per_s": 2.0, "isochoric_heat_capacity_MJ_per_m3_K": 1.67, "heat_carriers": {"median_free_path_nm": 16, "median_speed_km_per_s": 2.0, "median_lifetime_ps": 6.8, "percent_of_heat_capacity_that_carries_half_the_heat": 3.9}, "heat_carriers_along_the_best_direction": {"median_speed_km_per_s": 2.1, "median_lifetime_ps": 6.3, "percent_of_heat_capacity_that_carries_half_the_heat": 3.7}, "heat_carriers_along_the_worst_direction": {"median_speed_km_per_s": 0.82, "median_lifetime_ps": 13, "percent_of_heat_capacity_that_carries_half_the_heat": 0.5}, "frequency_below_which_heat_is_carried_cm-1": {"50%": 54, "90%": 112}, "percent_of_heat_by_frequency_cm-1": {"0 to 20": 10, "20 to 40": 28, "40 to 60": 19, "60 to 80": 15, "80 to 100": 12, "100 to 120": 10, "120 to 140": 3, "over 140": 3}, "percent_of_heat_by_branch": {"1": 12, "2": 19, "3": 17, "4": 6, "5": 5, "6": 6, "7 to 30": 35}, "modes_that_carry_the_most_heat": [{"branch": 3, "at": "q = (1/5, 1/17, 0)", "equivalent_wavevectors": 4, "frequency_cm-1": 26, "speed_km_per_s": 4.1, "lifetime_ps": 30, "percent_of_heat": 1.8}, {"branch": 3, "at": "q = (0, 1/17, 0)", "equivalent_wavevectors": 2, "frequency_cm-1": 25, "speed_km_per_s": 4.4, "lifetime_ps": 39, "percent_of_heat": 1.6}, {"branch": 3, "at": "q = (1/5, 1/17, −1/7)", "equivalent_wavevectors": 4, "frequency_cm-1": 27, "speed_km_per_s": 4.0, "lifetime_ps": 22, "percent_of_heat": 1.2}, {"branch": 3, "at": "q = (0, 1/17, 1/7)", "equivalent_wavevectors": 4, "frequency_cm-1": 28, "speed_km_per_s": 3.9, "lifetime_ps": 18, "percent_of_heat": 0.9}, {"branch": 3, "at": "q = (2/5, 1/17, −1/7)", "equivalent_wavevectors": 4, "frequency_cm-1": 29, "speed_km_per_s": 3.5, "lifetime_ps": 20, "percent_of_heat": 0.6}, {"branch": 2, "at": "q = (0, 1/17, 0)", "equivalent_wavevectors": 2, "frequency_cm-1": 11, "speed_km_per_s": 2.3, "lifetime_ps": 52, "percent_of_heat": 0.6}, {"branch": 3, "at": "q = (2/5, 1/17, 0)", "equivalent_wavevectors": 4, "frequency_cm-1": 29, "speed_km_per_s": 3.4, "lifetime_ps": 19, "percent_of_heat": 0.6}, {"branch": 3, "at": "q = (1/5, 1/17, 1/7)", "equivalent_wavevectors": 4, "frequency_cm-1": 29, "speed_km_per_s": 3.5, "lifetime_ps": 16, "percent_of_heat": 0.6}], "heat_capacity_weighted_anharmonic_linewidth_percent_of_frequency": 2.2, "that_linewidth_without_four_phonon_scattering_percent": 1.1, "cubic_forces_at_classical_thermal_displacements_percent_of_harmonic": 24, "four_phonon_percent_of_heat_carrying_phonons_scattering": 24, "tunnelling_percent_of_conductivity": 3}, "ground_state": {"method": "r²SCAN+rVV10", "program": "dft", "energy_above_hull_meV_per_atom": 0, "magnetic_order": "none"}, "notes_on_the_results": {"notes": ["The direction of the lowest principal value lies 35° from c.", "The conductivity would be 50% higher without four-phonon scattering, and 17% lower in the relaxation-time approximation. The rise without four-phonon scattering is more than those collisions' share suggests, partly since it rests on modes with little other scattering, which are sampled coarsely.", "Our own correction for the longest sound waves, which phono3py's mesh samples poorly, gives 5% of the conductivity.", "The grains' walls are taken to scatter every phonon. The conductivity in grains includes 0.10 W/(m K) of tunnelling, which was calculated again with the walls' scattering added to the modes' widths. The values by axis within one grain include tunnelling.", "Tunnelling isn't calculated again for the mean values without four-phonon scattering and with one isotope of each element, but is held at 0.10 W/(m K).", "By the fitted force constants, the lowest optical mode at Γ is 36 cm⁻¹, with 70% of its kinetic energy on Se (41% on Se3 and 28% on Se2), 16% on Ge and 14% on Pd; and the lowest mode of the waves that double the cell, at the zone-boundary point q = (1, 0, 0), is 16 cm⁻¹, moving the atoms mostly along c, with 57% of its kinetic energy on Se (21% on Se1 and 19% on Se3), 26% on Pd and 17% on Ge. Under 40 cm⁻¹ the fit can be off by tens of cm⁻¹, and can hide a weak instability. A mode can be low because its atoms are heavy, so these shares needn't show which atom is held most loosely.", "A separate calculation of its harmonic spectrum, by frozen waves, found no imaginary mode at its own wavevectors.", "The remaining notes are on the crystal's structure and ground state.", "The crystal's relaxation moved far from the starting structure.", "At its size, the gap in r²SCAN+rVV10 is typically 20 to 40% too narrow, by our tests, and can be under half the real one."]}, "run_times": {"this_property": ["Drawing of randomly displaced supercells: 2 s on 4 vCPUs (AMD EPYC).", "r²SCAN+rVV10 single point, 128 runs: from 9 s (40 atoms, 2×2×2 k-mesh) to 45 s (50 atoms, 18 k-points) on 16 vCPUs, summing to 40 min.", "r²SCAN+rVV10 single point, 18 runs (30 atoms, 2×2×2 k-mesh): 26 to 31 s each on 4 vCPUs (AMD EPYC), summing to 8.6 min.", "r²SCAN DFPT permittivity and Born charges with their ground state (10 atoms, 120 k-points, further k-points of its own for the field's response): 43 s on 16 vCPUs (AMD EPYC).", "phono3py and FourPhonon, phonon Boltzmann transport with three-phonon scattering and randomly sampled four-phonon processes, after a fit of force constants to given forces (10 atoms, 1,190 three-phonon q-points): 8.4 min on 16 vCPUs (AMD EPYC).", "Together these used 14 vCPU-hours."]}}